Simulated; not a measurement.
{"formula": "HfNb2Te4Se2", "space_group": "P3m1", "property": "orbital make-up of the electronic states", "method": {"name": "r²SCAN+rVV10, with Löwdin's projections of the states", "program": "our DFT code", "known_error": "In our tests on 61 crystals, our DFT code and VASP agreed within 0.05 eV on a centre and 1 point on a share nine times in ten, but another choice of orbitals often changes a share by 10 to 60% of itself, and typically moves a centre by 0.1 eV, or by 0.3 for an early metal's d and 0.7 for a metal's p."}, "notes": ["Our DFT code projects the states on free atoms' orbitals, made orthogonal by Löwdin's method, and our own script averages over energy, so counts and shares are approximate.", "A shell's centre is the mean energy of the middle 80% of its filled states, over all its element's atoms, and its marks are the means around their 10% and 90% points. Its count includes its share of the bonds, so a formally empty shell has one too.", "Energies are from the Fermi level, and states are counted down to −17 eV. A shell may have gaps between its marks, so its centre is a mean and needn't be a level. Weight in a distant band can pull a mark far out, and the centre too.", "Densities of states are of both spins, and are converged to about 5%, except beside narrow peaks and in dips. Those at the Fermi level are averaged over about 0.1 eV, so beside a steep edge they take in its tail.", "The rest of the states lies in shells that aren't named, such as most elements' outer s, or in no orbital, as between the atoms. Most metals' empty p shells aren't projected on, so their neighbours' counts and shares take in part of that weight.", "These states are calculated without spin–orbit coupling, which would split Hf 5d, Se 4p and Te 5p.", "The remaining notes are on the crystal's structure and ground state.", "r²SCAN+rVV10 can give a metal moments that are too large, or that the real one lacks, and can choose the wrong order."], "caution": "The crystal's structure or ground state is in some doubt; see the notes after the results.", "values": {"filled_shells": {"Hf 5d": {"electrons_per_atom": 2.7, "centre_eV": null, "lower_mark_eV": null, "upper_mark_eV": -1.8}, "Nb 4d": {"electrons_per_atom": 4.3, "centre_eV": -2.28, "lower_mark_eV": null, "upper_mark_eV": -0.5}, "Te 5s": {"electrons_per_atom": 1.8, "centre_eV": -11.02, "lower_mark_eV": -11.9, "upper_mark_eV": -7.3}, "Te 5p": {"electrons_per_atom": 4.2, "centre_eV": -2.63, "lower_mark_eV": -4.6, "upper_mark_eV": -0.8}, "Se 4p": {"electrons_per_atom": 4.5, "centre_eV": -3.03, "lower_mark_eV": -4.9, "upper_mark_eV": -1.4}}, "states_at_the_fermi_level_per_eV_per_atom": 0.23, "mean_states_per_eV_per_atom_in_ranges_from_the_fermi_level": {"−1.5 to 0 eV": 0.7, "−0.3 to 0 eV": 0.22, "0 to 0.3 eV": 0.46, "0 to 1.5 eV": 0.32}, "shares_at_the_fermi_level_percent": {"Nb 4d": 43, "Hf 5d": 28, "Te 5p": 15, "Se 4p": 7, "Te 5s": 1, "the rest": 7}, "states_at_the_fermi_level_per_eV_per_atom_of_its_element": {"Hf 5d": 0.56, "Nb 4d": 0.44, "Te 5s": 0.004, "Te 5p": 0.077, "Se 4p": 0.069}}, "structure": {"cell": {"a": 3.682, "c": 21.294}, "sites": [["Hf", "1a", 0, 0, 0], ["Nb", "1a", 0, 0, 0.3485], ["Nb", "1b", "1/3", "2/3", 0.6799], ["Te", "1a", 0, 0, 0.5939], ["Te", "1a", 0, 0, 0.7661], ["Te", "1b", "1/3", "2/3", 0.2622], ["Te", "1b", "1/3", "2/3", 0.4345], ["Se", "1b", "1/3", "2/3", 0.0778], ["Se", "1b", "1/3", "2/3", 0.9219]], "relaxed_in": "r²SCAN+rVV10", "starting_structure": "a calculated one from the Alexandria database"}, "ground_state": {"method": "r²SCAN+rVV10", "program": "our DFT code", "energy_above_hull_meV_per_atom": 79, "magnetic_order": "ferromagnetic", "kind_of_order_is_decided_in_this_method": false}, "notes_on_the_results": {"notes": ["Part of Hf 5d lies far down, among the s bands, which pull its lower mark down to −10.7 eV, and can pull its centre too, which comes out at −3.80 eV, so neither is given as a value.", "Part of Nb 4d lies far down, among the s bands, which pull its lower mark down to −6.6 eV, so that isn't given as a value.", "Within 1.5 eV of the Fermi level the density of states, per eV and atom and averaged over about 0.1 eV, is highest (1.22) at −1.35 eV. Within 1.5 eV of the Fermi level it is lowest (0.071) at +1.10 eV.", "The remaining notes are on the crystal's structure and ground state.", "The magnetic order is undecided, since the lowest states are too close to rank with confidence."]}, "run_times": {"this_property": ["Our DFT code, r²SCAN+rVV10 single point with density of states (9 atoms, 363 k-points, 1,764-point k-mesh for the density of states, spin-polarised): 1.7 min on 16 vCPUs (AMD EPYC)."]}}